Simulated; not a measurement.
{"formula": "CaAgGaF6", "space_group": "P-31c", "property": "refractive index and optical absorption", "method": {"name": "r²SCAN by independent particles, moved to HSE06's gap, without excitons, local fields, phonons or spin–orbit coupling", "program": "dft", "known_error": "In our tests on 54 crystals with direct gaps over 1.2 eV, it missed the refractive index measured below the gap by 3% on average, while Abbe numbers were about a quarter too high, and absorption near the edge was often only half the measured."}, "notes": ["The onsets rest on HSE06's gap, which is too narrow in such halides, and leave out excitons, which lower a real edge and so take back part of that error. In our tests on five, that gap lay from 1.5 eV under the measured edge of absorption to 0.3 above it.", "The remaining notes are on the crystal's structure and ground state.", "r²SCAN puts Cu's and Ag's filled d levels too high, so such a compound's gap is typically 1 to 2 eV too narrow, and can close."], "caution": "Some of these results are doubtful; see the notes after them.", "values": {"refractive_index_at_long_wavelengths": 1.48, "electronic_permittivity": 2.2, "refractive_index_at_589_nm": 1.49, "refractive_index_at_589_nm_by_polarisation": {"across c": 1.5, "along c": 1.48}, "birefringence_at_long_wavelengths": 0.021, "birefringence_at_589_nm": 0.022, "abbe_number": 75, "onset_of_direct_absorption_at_1_per_μm_eV": 5.31, "onset_above_band_gap_eV": 0.69, "onset_of_direct_absorption_at_10_per_μm_eV": 7.88, "direct_absorption_at_589_nm_per_μm": 0, "efficiency_of_an_ideal_solar_cell_0.5_μm_thick_by_direct_absorption_percent": 0.0}, "structure": {"cell": {"a": 5.67, "c": 9.343}, "sites": [["Ag", "2b", 0, 0, 0], ["Ca", "2c", "1/3", "2/3", 0.25], ["Ga", "2d", "2/3", "1/3", 0.25], ["F", "12i", 0.048, 0.3937, 0.6379]], "relaxed_in": "r²SCAN", "starting_structure": "a calculated one from the Alexandria database"}, "ground_state": {"method": "r²SCAN", "program": "dft", "energy_above_hull_meV_per_atom": 54, "magnetic_order": "none"}, "notes_on_the_results": {"notes": ["Every transition is moved up by 1.56 eV, which makes the least direct gap 4.62 eV, as in HSE06. That is also its band gap.", "The transition across r²SCAN's least direct gap, at Γ, is forbidden or nearly so: its Kane energy 2|p|²/m is under 0.01 eV. The first transition at that point whose mean Kane energy is 1 eV or more lies 2.83 eV higher.", "Direct absorption that is under 1 per μm, but can still matter in a thick piece, begins at the least direct gap of 4.62 eV.", "The polarisations' onsets lie close together: their spread, from where one reaches 1 per μm to where all do, is 0.05 eV.", "Up to 12 eV, the mean ε₂, smoothed, has a peak of 1.3 at 9.7 eV.", "Spin–orbit coupling, which is left out, narrows the band gap by 0.09 eV, and may move the onsets by as much."]}, "run_times": {"this_property": ["HSE06 single point with band energies (18 atoms, 32 k-points, bands at 2 k-points): 27 s on 16 vCPUs (AMD EPYC).", "r²SCAN single point with independent-particle optics, 2 runs (18 atoms, 75 k-points): 12 s (1 k-point for the optics, 39 empty bands) and 9.8 min (66 empty bands) on 4 vCPUs (AMD EPYC).", "Together these used 47 vCPU-minutes."]}}